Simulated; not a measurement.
{"material": "Ag₃Sb on BeTe(110)", "family": "metallic compounds on III–V and II–VI semiconductors", "design": {"semiconductor": "BeTe", "face": "(110)", "contact": "Ag3Sb"}, "name": "Ag₃Sb on BeTe(110)", "semiconductor": "BeTe", "semiconductor_face": "(110)", "contact": "Ag3Sb", "contact_structure": "relaxed from COD 1510041", "contact_space_group": "Pmmn", "spin": "none, so any magnetic order is left out", "terminating_element": null, "segregated_element": null, "method": "Periodic cells of alternating semiconductor and contact, each with two interfaces and its own orientation of the contact, which takes the strain. The learned potential PET-MAD chose each cell's endings and arrangement. Our DFT code then relaxed all but the semiconductor's middle in r²SCAN (PAW, 480 eV). A barrier joins r²SCAN's Fermi level to the bulk's HSE06 band edges through the electrostatic potential in that middle, with spin–orbit coupling in the valence edge. It and the interface energy are means of the cell's two interfaces. The interface energy is against the bulk semiconductor and the strained contact, whose strain energy is the learned potential's, at the chemical potentials given, which are in the middle of any range that is left free, and against the pure element for any added atoms. That with no reservoir has each cell at the potentials that favour it least, of those that the two crystals allow. A relaxation has settled once its forces are under 0.12 eV/Å and the next step promises under 0.03 eV, or once they are under 0.35 eV/Å and two steps have gained under 0.03 eV.", "check_against_measurements": {"summary": "This method failed its comparison with measurements on such contacts. Against 47 published barriers of cleanly laid contacts on III–V crystals, nearly all pure metals and two on an antimony-covered face, it was 0.30 eV off (root mean square), and 0.19 eV too low on average. The difference between two contacts on one crystal was 0.22 eV off, which is worse than the 0.17 eV of predicting none, though the difference between two semiconductors under one metal did beat that. These compounds, the ordered alloys and interface energies are unchecked. So these values are this method's, and aren't known to be a real contact's.", "properties": {}}, "notes": ["every interface is clean and at 0 K; the search lets the outer 3 to 4 Å of each crystal mix, which for a reactive metal can take up most or all of the contact, as that may be only 11 Å thick", "the search is short and can miss the lowest arrangement, and the barriers have no image lowering or band bending", "the k-mesh is shifted to leave out the zone's centre, so states at a band's very edge aren't sampled; a negative barrier means that the Fermi level lies in the band, and its size is rough", "VASP supplied the band edges' small steps from the k-mesh to the true extrema, and the spin–orbit shift", "the comparison with measurements above has no II–VI crystal; in a separate one, electron barriers on ZnS, ZnTe and CdTe were nearly 0.4 eV too low"], "caution": "Some of these results are doubtful; see the notes after them.", "electron_barrier_eV": 1.9, "hole_barrier_eV": 0.51, "hse06_band_gap_eV": 2.41, "interface_energy_J_per_m2": 0.64, "interface_energy_with_no_reservoir_J_per_m2": 0.76, "values_are": "means over the cells", "cells_without_a_result": 0, "barrier_standard_error_eV": 0.13, "barrier_standard_error_is": "from these cells' scatter", "chemical_potentials_against_the_elements_eV": {"Be": -0.47, "Te": -0.47, "Ag": 0.04, "Sb": 0.04}, "cells": [{"contact_face": "(100)", "contact_strains_percent": [6.5, 0.1], "area_angstrom2": 68.0, "formula": "Ag40Be39Sb15Te39", "electron_barrier_eV": 1.64, "hole_barrier_eV": 0.77, "interface_energy_J_per_m2": 0.62, "rough_electron_barriers_at_the_semiconductors_upper_and_lower_faces_from_the_field_in_its_middle_eV": [1.54, 1.75], "k_mesh": [6, 2, 1], "largest_force_eV_per_angstrom": 0.112, "relaxation_settled": true, "thickest_mixed_layer_angstrom": 0.0, "contact_atoms": 55, "contact_atoms_over_3.6_angstrom_from_the_semiconductors": 40, "structure_from_the_learned_potential": {"lattice_angstrom": [[0.0, 5.66, 0.0], [-12.007, 0.0, 0.0], [5.434, 0.302, 43.035]], "species": ["Sb", "Ag", "Ag", "Ag", "Ag", "Ag", "Sb", "Ag", "Ag", "Ag", "Ag", "Sb", "Ag", "Sb", "Sb", "Ag", "Be", "Be", "Te", "Te", "Be", "Te", "Te", "Te", "Te", "Be", "Be", "Be", "Be", "Be", "Be", "Te", "Te", "Te", "Te", "Te", "Te", "Be", "Be", "Be", "Te", "Te", "Te", "Be", "Be", "Be", "Te", "Te", "Te", "Be", "Be", "Be", "Te", "Te", "Te", "Be", "Be", "Be", "Te", "Te", "Te", "Be", "Be", "Be", "Te", "Te", "Te", "Be", "Be", "Be", "Te", "Te", "Te", "Be", "Be", "Be", "Te", "Te", "Te", "Be", "Be", "Be", "Be", "Be", "Te", "Be", "Te", "Te", "Be", "Te", "Te", "Te", "Be", "Be", "Sb", "Sb", "Ag", "Ag", "Ag", "Ag", "Ag", "Ag", "Sb", "Ag", "Ag", "Ag", "Ag", "Ag", "Sb", "Ag", "Ag", "Ag", "Ag", "Sb", "Sb", "Ag", "Ag", "Ag", "Ag", "Ag", "Ag", "Ag", "Ag", "Sb", "Sb", "Ag", "Ag", "Ag", "Ag", "Sb", "Sb", "Ag", "Ag"], "cartesian_positions_angstrom": [[-7.56, 3.835, -16.9], [-10.62, 3.333, -16.986], [-4.524, 3.636, -16.89], [-5.69, 0.789, -16.924], [-11.54, 0.484, -17.013], [-2.654, 0.66, -16.88], [-1.515, 3.556, -16.611], [-8.589, 1.045, -16.712], [-6.005, 4.722, -14.658], [-9.558, 4.708, -14.856], [-3.12, 4.743, -14.53], [-10.388, 1.872, -14.467], [-0.324, 5.481, -14.429], [-5.273, 1.933, -14.365], [-2.385, 1.807, -14.117], [-7.865, 0.964, -13.718], [-10.049, 2.829, -12.096], [-5.932, 2.867, -12.022], [-7.986, 4.225, -12.071], [-0.03, 4.228, -11.967], [-2.035, 2.889, -11.856], [-3.988, 4.326, -11.864], [-9.995, 1.399, -10.08], [-6.018, 1.424, -10.028], [-1.984, 1.4, -9.956], [-8.0, 5.639, -10.027], [0.01, 5.648, -9.997], [-4.005, 5.726, -9.905], [-10.0, 2.809, -8.033], [-6.018, 2.833, -8.007], [-1.99, 2.844, -7.984], [-8.01, 4.246, -8.017], [-11.99, 4.24, -7.997], [-4.008, 4.238, -7.978], [-2.001, 1.415, -6.004], [-10.006, 1.415, -6.004], [-6.004, 1.415, -6.004], [0.0, 0.0, -6.004], [-8.005, 0.0, -6.004], [-4.002, 0.0, -6.004], [0.0, 4.245, -4.002], [-8.005, 4.245, -4.002], [-4.002, 4.245, -4.002], [-10.006, 2.83, -4.002], [-6.004, 2.83, -4.002], [-2.001, 2.83, -4.002], [-10.006, 1.415, -2.001], [-6.004, 1.415, -2.001], [-2.001, 1.415, -2.001], [-8.005, 0.0, -2.001], [-4.002, 0.0, -2.001], [0.0, 0.0, -2.001], [-8.005, 4.245, 0.0], [-4.002, 4.245, 0.0], [0.0, 4.245, 0.0], [-6.004, 2.83, 0.0], [-2.001, 2.83, 0.0], [-10.006, 2.83, 0.0], [-6.004, 1.415, 2.001], [-2.001, 1.415, 2.001], [-10.006, 1.415, 2.001], [-4.002, 0.0, 2.001], [0.0, 0.0, 2.001], [-8.005, 0.0, 2.001], [-4.002, 4.245, 4.002], [0.0, 4.245, 4.002], [-8.005, 4.245, 4.002], [-2.001, 2.83, 4.002], [-10.006, 2.83, 4.002], [-6.004, 2.83, 4.002], [-2.001, 1.415, 6.004], [-10.006, 1.415, 6.004], [-6.004, 1.415, 6.004], [0.0, 0.0, 6.004], [-8.005, 0.0, 6.004], [-4.002, 0.0, 6.004], [-4.026, 4.238, 7.988], [-11.987, 4.238, 7.988], [-8.007, 4.256, 8.038], [-2.004, 2.858, 7.95], [-9.988, 2.812, 8.03], [-6.027, 2.814, 8.028], [-11.981, 5.685, 9.949], [-4.039, 5.688, 9.946], [-2.005, 1.372, 9.902], [-8.01, 5.652, 10.067], [-6.018, 1.418, 10.08], [-10.002, 1.418, 10.084], [-2.008, 3.134, 11.427], [-0.049, 4.303, 11.94], [-3.968, 4.302, 11.933], [-8.011, 4.195, 12.073], [-5.922, 2.833, 12.1], [-10.099, 2.834, 12.106], [-5.246, 1.938, 14.396], [-10.751, 1.96, 14.421], [-3.536, 5.34, 14.491], [-0.477, 5.374, 14.482], [-7.995, 1.743, 14.659], [-9.503, 4.877, 14.532], [-6.525, 4.86, 14.53], [-4.977, 3.82, 16.673], [-2.001, 4.201, 16.598], [-11.065, 3.872, 16.69], [-3.397, 1.355, 16.738], [-0.515, 1.297, 16.789], [-9.577, 0.89, 16.887], [-6.373, 0.859, 16.884], [-8.022, 3.936, 16.922], [-3.494, 5.067, 18.944], [-9.599, 4.852, 19.154], [-1.972, 2.12, 19.186], [-7.986, 1.85, 19.11], [-4.989, 2.033, 19.164], [-10.982, 2.031, 19.185], [-0.558, 5.038, 19.019], [-6.467, 4.814, 19.154], [-3.431, 0.978, 21.436], [-9.47, 0.899, 21.476], [-0.447, 1.016, 21.481], [-6.484, 0.904, 21.426], [-4.9, 4.043, 21.445], [-11.064, 4.017, 21.506], [-1.992, 4.044, 21.458], [-8.037, 3.904, 21.498], [-3.617, 5.169, 23.959], [-9.544, 4.854, 23.887], [-1.945, 2.099, 23.79], [-7.928, 1.85, 23.797], [-5.022, 2.043, 23.683], [-10.886, 1.998, 23.828], [-0.6, 5.019, 23.839], [-6.579, 4.811, 23.762]]}, "structure_relaxed_in_r2scan": {"lattice_angstrom": [[0.0, 5.66, 0.0], [-12.007, 0.0, 0.0], [5.494, 0.232, 43.158]], "species": ["Sb", "Ag", "Ag", "Ag", "Ag", "Ag", "Sb", "Ag", "Ag", "Ag", "Ag", "Sb", "Ag", "Sb", "Sb", "Ag", "Be", "Be", "Te", "Te", "Be", "Te", "Te", "Te", "Te", "Be", "Be", "Be", "Be", "Be", "Be", "Te", "Te", "Te", "Te", "Te", "Te", "Be", "Be", "Be", "Te", "Te", "Te", "Be", "Be", "Be", "Te", "Te", "Te", "Be", "Be", "Be", "Te", "Te", "Te", "Be", "Be", "Be", "Te", "Te", "Te", "Be", "Be", "Be", "Te", "Te", "Te", "Be", "Be", "Be", "Te", "Te", "Te", "Be", "Be", "Be", "Te", "Te", "Te", "Be", "Be", "Be", "Be", "Be", "Te", "Be", "Te", "Te", "Be", "Te", "Te", "Te", "Be", "Be", "Sb", "Sb", "Ag", "Ag", "Ag", "Ag", "Ag", "Ag", "Sb", "Ag", "Ag", "Ag", "Ag", "Ag", "Sb", "Ag", "Ag", "Ag", "Ag", "Sb", "Sb", "Ag", "Ag", "Ag", "Ag", "Ag", "Ag", "Ag", "Ag", "Sb", "Sb", "Ag", "Ag", "Ag", "Ag", "Sb", "Sb", "Ag", "Ag"], "cartesian_positions_angstrom": [[-7.559, 3.896, -17.043], [-10.744, 3.317, -16.945], [-4.518, 3.673, -16.95], [-5.637, 0.826, -16.922], [-11.512, 0.482, -17.053], [-2.65, 0.516, -16.991], [-1.633, 3.427, -16.473], [-8.566, 1.091, -16.685], [-6.07, 4.703, -14.724], [-9.526, 4.704, -14.9], [-3.244, 4.892, -14.567], [-10.404, 1.825, -14.449], [-0.337, 5.398, -14.506], [-5.209, 1.914, -14.336], [-2.274, 1.805, -14.024], [-7.845, 0.955, -13.721], [-10.059, 2.841, -12.074], [-5.905, 2.85, -12.012], [-7.97, 4.219, -12.065], [-0.026, 4.254, -11.967], [-2.025, 2.92, -11.818], [-3.974, 4.323, -11.861], [-9.989, 1.405, -10.066], [-6.006, 1.42, -10.014], [-1.982, 1.405, -9.941], [-7.992, 5.642, -10.025], [0.014, 5.66, -9.991], [-3.999, 5.711, -9.908], [-9.996, 2.816, -8.031], [-6.013, 2.833, -8.007], [-1.987, 2.845, -7.981], [-8.007, 4.247, -8.011], [-11.988, 4.243, -7.994], [-4.005, 4.238, -7.97], [-2.001, 1.415, -6.004], [-10.006, 1.415, -6.004], [-6.004, 1.415, -6.004], [0.0, 0.0, -6.004], [-8.005, 0.0, -6.004], [-4.002, 0.0, -6.004], [0.0, 4.245, -4.002], [-8.005, 4.245, -4.002], [-4.002, 4.245, -4.002], [-10.006, 2.83, -4.002], [-6.004, 2.83, -4.002], [-2.001, 2.83, -4.002], [-10.006, 1.415, -2.001], [-6.004, 1.415, -2.001], [-2.001, 1.415, -2.001], [-8.005, 0.0, -2.001], [-4.002, 0.0, -2.001], [0.0, 0.0, -2.001], [-8.005, 4.245, 0.0], [-4.002, 4.245, 0.0], [0.0, 4.245, 0.0], [-6.004, 2.83, 0.0], [-2.001, 2.83, 0.0], [-10.006, 2.83, 0.0], [-6.004, 1.415, 2.001], [-2.001, 1.415, 2.001], [-10.006, 1.415, 2.001], [-4.002, 0.0, 2.001], [0.0, 0.0, 2.001], [-8.005, 0.0, 2.001], [-4.002, 4.245, 4.002], [0.0, 4.245, 4.002], [-8.005, 4.245, 4.002], [-2.001, 2.83, 4.002], [-10.006, 2.83, 4.002], [-6.004, 2.83, 4.002], [-2.001, 1.415, 6.004], [-10.006, 1.415, 6.004], [-6.004, 1.415, 6.004], [0.0, 0.0, 6.004], [-8.005, 0.0, 6.004], [-4.002, 0.0, 6.004], [-4.021, 4.234, 7.972], [-11.992, 4.234, 7.973], [-8.007, 4.254, 8.032], [-2.003, 2.856, 7.95], [-9.988, 2.816, 8.025], [-6.026, 2.817, 8.023], [-11.984, 5.679, 9.929], [-4.033, 5.68, 9.928], [-2.005, 1.365, 9.891], [-8.008, 5.646, 10.067], [-6.013, 1.41, 10.053], [-10.004, 1.411, 10.057], [-2.006, 3.128, 11.408], [-0.056, 4.3, 11.905], [-3.956, 4.298, 11.902], [-8.008, 4.177, 12.068], [-5.903, 2.824, 12.061], [-10.114, 2.825, 12.069], [-5.257, 1.894, 14.343], [-10.753, 1.92, 14.363], [-3.559, 5.311, 14.483], [-0.471, 5.343, 14.469], [-8.002, 1.814, 14.751], [-9.473, 4.923, 14.513], [-6.576, 4.917, 14.516], [-5.001, 3.788, 16.633], [-2.011, 4.247, 16.583], [-11.064, 3.829, 16.646], [-3.395, 1.373, 16.709], [-0.528, 1.293, 16.768], [-9.632, 0.855, 16.888], [-6.321, 0.846, 16.883], [-8.015, 3.943, 16.998], [-3.467, 5.08, 18.956], [-9.589, 4.868, 19.176], [-1.98, 2.132, 19.205], [-7.989, 1.864, 19.103], [-4.95, 2.015, 19.197], [-11.043, 2.011, 19.192], [-0.575, 5.029, 19.04], [-6.459, 4.85, 19.172], [-3.476, 0.977, 21.51], [-9.513, 0.896, 21.471], [-0.443, 1.052, 21.545], [-6.485, 0.897, 21.445], [-4.92, 4.03, 21.469], [-11.075, 3.987, 21.516], [-1.992, 4.132, 21.529], [-8.029, 3.933, 21.539], [-3.625, 5.238, 24.075], [-9.509, 4.811, 23.86], [-1.962, 2.144, 23.885], [-7.915, 1.819, 23.846], [-5.076, 2.069, 23.738], [-10.815, 1.952, 23.908], [-0.574, 5.083, 23.901], [-6.574, 4.798, 23.837]]}}, {"contact_face": "(100)", "contact_strains_percent": [0.4, -5.6], "area_angstrom2": 90.6, "formula": "Ag60Be52Sb21Te54", "electron_barrier_eV": 1.99, "hole_barrier_eV": 0.42, "interface_energy_J_per_m2": 0.65, "k_mesh": [6, 2, 1], "largest_force_eV_per_angstrom": 0.054, "relaxation_settled": true, "thickest_mixed_layer_angstrom": 0.5, "contact_atoms": 81, "contact_atoms_over_3.6_angstrom_from_the_semiconductors": 60, "structure_from_the_learned_potential": {"lattice_angstrom": [[0.0, 5.66, 0.0], [-16.009, 0.0, 0.0], [-0.184, 0.133, 44.643]], "species": ["Sb", "Sb", "Ag", "Sb", "Ag", "Ag", "Ag", "Ag", "Ag", "Ag", "Ag", "Ag", "Ag", "Ag", "Ag", "Ag", "Ag", "Sb", "Ag", "Ag", "Te", "Sb", "Sb", "Te", "Be", "Be", "Te", "Be", "Be", "Te", "Te", "Te", "Te", "Be", "Te", "Te", "Be", "Be", "Be", "Be", "Be", "Be", "Be", "Te", "Te", "Te", "Te", "Te", "Te", "Te", "Te", "Be", "Be", "Be", "Be", "Te", "Te", "Te", "Te", "Be", "Be", "Be", "Be", "Te", "Te", "Te", "Te", "Be", "Be", "Be", "Be", "Te", "Te", "Te", "Te", "Be", "Be", "Be", "Be", "Te", "Te", "Te", "Te", "Be", "Be", "Be", "Be", "Te", "Te", "Te", "Te", "Be", "Be", "Be", "Be", "Te", "Te", "Te", "Te", "Be", "Be", "Be", "Be", "Te", "Te", "Te", "Te", "Be", "Be", "Be", "Be", "Be", "Be", "Te", "Te", "Be", "Be", "Te", "Te", "Be", "Te", "Be", "Te", "Te", "Te", "Be", "Be", "Te", "Ag", "Sb", "Ag", "Sb", "Ag", "Ag", "Ag", "Sb", "Ag", "Ag", "Ag", "Ag", "Sb", "Ag", "Sb", "Sb", "Ag", "Ag", "Ag", "Ag", "Ag", "Ag", "Ag", "Ag", "Ag", "Ag", "Ag", "Ag", "Ag", "Sb", "Sb", "Sb", "Ag", "Ag", "Ag", "Ag", "Ag", "Ag", "Ag", "Ag", "Ag", "Ag", "Ag", "Ag", "Sb", "Sb", "Sb", "Ag", "Ag", "Ag", "Ag", "Ag", "Ag", "Sb", "Sb", "Sb", "Ag", "Ag", "Ag"], "cartesian_positions_angstrom": [[-8.201, 4.589, -17.168], [-13.61, 4.523, -17.153], [-10.872, 3.139, -17.162], [-2.996, 4.504, -17.135], [-5.647, 0.374, -17.121], [-13.707, 1.675, -17.017], [-2.862, 1.688, -17.076], [-0.353, 0.041, -16.959], [-11.075, 0.342, -17.031], [-5.684, 3.187, -16.914], [-8.254, 1.761, -16.858], [-0.323, 2.872, -16.394], [-12.473, 3.049, -14.844], [-9.946, 4.489, -14.743], [-4.638, 4.824, -14.692], [-14.921, 4.566, -14.531], [-7.462, 5.772, -14.474], [-9.959, 1.686, -14.4], [-1.772, 4.539, -14.413], [-12.377, 0.242, -14.3], [-5.339, 1.892, -14.3], [-1.803, 1.657, -14.172], [-14.851, 1.649, -13.992], [-7.952, 4.23, -12.124], [-9.991, 2.85, -12.098], [-5.912, 2.857, -12.041], [-12.065, 4.195, -11.981], [-14.133, 2.847, -11.882], [-1.981, 2.885, -11.932], [-3.954, 4.296, -11.952], [-0.025, 4.32, -11.828], [-9.989, 1.392, -10.101], [-6.007, 1.408, -10.063], [-7.989, 5.626, -10.09], [-13.999, 1.399, -9.951], [-2.01, 1.438, -9.967], [-12.002, 5.659, -9.998], [-3.997, 5.696, -9.974], [-0.015, 5.731, -9.883], [-9.988, 2.798, -8.046], [-6.018, 2.816, -8.032], [-13.99, 2.84, -7.982], [-2.016, 2.848, -7.981], [-8.008, 4.246, -8.041], [-11.982, 4.237, -8.006], [-4.019, 4.247, -7.996], [0.003, 4.237, -7.965], [-14.008, 1.415, -6.004], [-10.006, 1.415, -6.004], [-6.004, 1.415, -6.004], [-2.001, 1.415, -6.004], [-12.007, 0.0, -6.004], [-8.005, 0.0, -6.004], [-4.002, 0.0, -6.004], [0.0, 0.0, -6.004], [-12.007, 4.245, -4.002], [-8.005, 4.245, -4.002], [-4.002, 4.245, -4.002], [0.0, 4.245, -4.002], [-10.006, 2.83, -4.002], [-6.004, 2.83, -4.002], [-2.001, 2.83, -4.002], [-14.008, 2.83, -4.002], [-10.006, 1.415, -2.001], [-6.004, 1.415, -2.001], [-2.001, 1.415, -2.001], [-14.008, 1.415, -2.001], [-8.005, 0.0, -2.001], [-4.002, 0.0, -2.001], [0.0, 0.0, -2.001], [-12.007, 0.0, -2.001], [-8.005, 4.245, 0.0], [-4.002, 4.245, 0.0], [0.0, 4.245, 0.0], [-12.007, 4.245, 0.0], [-6.004, 2.83, 0.0], [-2.001, 2.83, 0.0], [-14.008, 2.83, 0.0], [-10.006, 2.83, 0.0], [-6.004, 1.415, 2.001], [-2.001, 1.415, 2.001], [-14.008, 1.415, 2.001], [-10.006, 1.415, 2.001], [-4.002, 0.0, 2.001], [0.0, 0.0, 2.001], [-12.007, 0.0, 2.001], [-8.005, 0.0, 2.001], [-4.002, 4.245, 4.002], [0.0, 4.245, 4.002], [-12.007, 4.245, 4.002], [-8.005, 4.245, 4.002], [-2.001, 2.83, 4.002], [-14.008, 2.83, 4.002], [-10.006, 2.83, 4.002], [-6.004, 2.83, 4.002], [-2.001, 1.415, 6.004], [-14.008, 1.415, 6.004], [-10.006, 1.415, 6.004], [-6.004, 1.415, 6.004], [0.0, 0.0, 6.004], [-12.007, 0.0, 6.004], [-8.005, 0.0, 6.004], [-4.002, 0.0, 6.004], [-4.017, 4.239, 7.997], [-15.998, 4.246, 7.999], [-11.999, 4.25, 8.013], [-8.013, 4.254, 8.032], [-1.994, 2.849, 7.967], [-13.995, 2.834, 7.985], [-6.028, 2.824, 8.02], [-10.01, 2.814, 8.037], [-4.028, 5.705, 9.948], [-15.968, 5.66, 10.006], [-1.995, 1.376, 9.934], [-14.006, 1.428, 9.963], [-12.02, 5.66, 10.032], [-8.018, 5.659, 10.06], [-6.016, 1.43, 10.055], [-10.012, 1.408, 10.067], [-1.97, 3.118, 11.51], [-3.97, 4.312, 11.971], [-14.036, 2.836, 11.966], [-0.003, 4.272, 12.033], [-12.064, 4.305, 12.052], [-8.027, 4.244, 12.081], [-5.996, 2.864, 12.047], [-10.115, 2.878, 12.029], [-14.12, 1.297, 13.859], [-3.074, 0.378, 14.173], [-5.606, 1.8, 14.309], [-8.023, 0.298, 14.492], [-10.399, 1.847, 14.403], [-10.602, 4.72, 14.729], [-3.131, 3.132, 14.766], [-0.67, 4.578, 14.914], [-0.652, 1.733, 15.041], [-5.529, 4.666, 14.928], [-7.988, 3.127, 15.128], [-12.793, 3.093, 15.363], [-11.372, 0.754, 16.982], [-3.273, 4.734, 17.252], [-5.982, 0.511, 17.333], [-13.853, 4.76, 17.38], [-8.548, 4.768, 17.479], [-0.619, 0.425, 17.536], [-5.993, 3.297, 17.399], [-0.576, 3.256, 17.52], [-11.165, 3.572, 17.552], [-3.274, 1.89, 17.465], [-8.633, 1.884, 17.564], [-13.986, 1.893, 17.644], [-13.051, 3.368, 19.949], [-2.38, 3.325, 19.894], [-7.693, 3.34, 19.99], [-10.403, 4.718, 20.091], [-15.773, 4.688, 19.967], [-5.071, 4.722, 19.876], [-10.488, 1.874, 19.919], [-15.807, 1.855, 20.112], [-5.105, 1.884, 19.914], [-13.012, 0.489, 19.997], [-2.365, 0.468, 19.96], [-7.683, 0.488, 20.013], [-11.316, 3.27, 22.511], [-0.641, 3.292, 22.571], [-5.95, 3.333, 22.471], [-11.319, 0.459, 22.526], [-0.623, 0.478, 22.629], [-5.952, 0.514, 22.518], [-13.922, 1.881, 22.562], [-3.226, 1.873, 22.49], [-8.548, 1.923, 22.497], [-13.934, 4.705, 22.501], [-3.235, 4.704, 22.431], [-8.558, 4.748, 22.508], [-13.026, 3.3, 25.021], [-2.35, 3.272, 24.996], [-7.649, 3.314, 25.026], [-10.396, 4.723, 25.05], [-15.75, 4.688, 25.029], [-5.055, 4.728, 25.012], [-10.409, 1.88, 25.016], [-15.822, 1.874, 25.326], [-5.065, 1.907, 25.052], [-13.017, 0.471, 25.013], [-2.348, 0.422, 25.011], [-7.67, 0.489, 25.042]]}, "structure_relaxed_in_r2scan": {"lattice_angstrom": [[0.0, 5.66, 0.0], [-16.009, 0.0, 0.0], [0.264, -0.336, 45.345]], "species": ["Sb", "Sb", "Ag", "Sb", "Ag", "Ag", "Ag", "Ag", "Ag", "Ag", "Ag", "Ag", "Ag", "Ag", "Ag", "Ag", "Ag", "Sb", "Ag", "Ag", "Te", "Sb", "Sb", "Te", "Be", "Be", "Te", "Be", "Be", "Te", "Te", "Te", "Te", "Be", "Te", "Te", "Be", "Be", "Be", "Be", "Be", "Be", "Be", "Te", "Te", "Te", "Te", "Te", "Te", "Te", "Te", "Be", "Be", "Be", "Be", "Te", "Te", "Te", "Te", "Be", "Be", "Be", "Be", "Te", "Te", "Te", "Te", "Be", "Be", "Be", "Be", "Te", "Te", "Te", "Te", "Be", "Be", "Be", "Be", "Te", "Te", "Te", "Te", "Be", "Be", "Be", "Be", "Te", "Te", "Te", "Te", "Be", "Be", "Be", "Be", "Te", "Te", "Te", "Te", "Be", "Be", "Be", "Be", "Te", "Te", "Te", "Te", "Be", "Be", "Be", "Be", "Be", "Be", "Te", "Te", "Be", "Be", "Te", "Te", "Be", "Te", "Be", "Te", "Te", "Te", "Be", "Be", "Te", "Ag", "Sb", "Ag", "Sb", "Ag", "Ag", "Ag", "Sb", "Ag", "Ag", "Ag", "Ag", "Sb", "Ag", "Sb", "Sb", "Ag", "Ag", "Ag", "Ag", "Ag", "Ag", "Ag", "Ag", "Ag", "Ag", "Ag", "Ag", "Ag", "Sb", "Sb", "Sb", "Ag", "Ag", "Ag", "Ag", "Ag", "Ag", "Ag", "Ag", "Ag", "Ag", "Ag", "Ag", "Sb", "Sb", "Sb", "Ag", "Ag", "Ag", "Ag", "Ag", "Ag", "Sb", "Sb", "Sb", "Ag", "Ag", "Ag"], "cartesian_positions_angstrom": [[-8.31, 4.853, -17.604], [-13.675, 4.607, -17.141], [-10.829, 3.147, -17.56], [-3.289, 4.898, -17.534], [-5.813, 0.598, -17.191], [-13.415, 1.669, -17.829], [-2.627, 2.07, -17.001], [-0.392, -0.092, -17.25], [-10.986, 0.405, -16.916], [-5.696, 3.43, -16.884], [-8.236, 2.051, -16.354], [0.106, 2.694, -16.457], [-12.481, 2.748, -15.299], [-9.836, 4.221, -15.134], [-4.552, 5.126, -14.707], [-14.941, 4.538, -14.556], [-7.637, 5.807, -14.259], [-10.118, 1.581, -14.207], [-1.806, 4.352, -15.035], [-12.345, -0.055, -14.371], [-5.626, 2.018, -14.401], [-1.541, 1.558, -14.212], [-14.65, 1.599, -13.858], [-8.012, 4.196, -12.047], [-10.066, 2.831, -11.989], [-5.96, 2.89, -12.023], [-12.099, 4.183, -11.944], [-14.141, 2.824, -11.774], [-1.96, 2.869, -12.007], [-3.954, 4.265, -12.051], [-0.012, 4.307, -11.861], [-10.015, 1.376, -10.03], [-6.002, 1.39, -10.083], [-8.005, 5.633, -10.048], [-14.014, 1.379, -9.878], [-2.01, 1.432, -10.011], [-12.024, 5.631, -9.974], [-3.986, 5.66, -10.036], [-0.021, 5.698, -9.891], [-9.997, 2.811, -8.018], [-6.004, 2.812, -8.042], [-14.006, 2.847, -7.955], [-2.023, 2.833, -8.002], [-8.002, 4.237, -8.025], [-11.994, 4.229, -7.981], [-4.015, 4.25, -8.021], [-0.016, 4.23, -7.96], [-14.008, 1.415, -6.004], [-10.006, 1.415, -6.004], [-6.004, 1.415, -6.004], [-2.001, 1.415, -6.004], [-12.007, 0.0, -6.004], [-8.005, 0.0, -6.004], [-4.002, 0.0, -6.004], [0.0, 0.0, -6.004], [-12.007, 4.245, -4.002], [-8.005, 4.245, -4.002], [-4.002, 4.245, -4.002], [0.0, 4.245, -4.002], [-10.006, 2.83, -4.002], [-6.004, 2.83, -4.002], [-2.001, 2.83, -4.002], [-14.008, 2.83, -4.002], [-10.006, 1.415, -2.001], [-6.004, 1.415, -2.001], [-2.001, 1.415, -2.001], [-14.008, 1.415, -2.001], [-8.005, 0.0, -2.001], [-4.002, 0.0, -2.001], [0.0, 0.0, -2.001], [-12.007, 0.0, -2.001], [-8.005, 4.245, 0.0], [-4.002, 4.245, 0.0], [0.0, 4.245, 0.0], [-12.007, 4.245, 0.0], [-6.004, 2.83, 0.0], [-2.001, 2.83, 0.0], [-14.008, 2.83, 0.0], [-10.006, 2.83, 0.0], [-6.004, 1.415, 2.001], [-2.001, 1.415, 2.001], [-14.008, 1.415, 2.001], [-10.006, 1.415, 2.001], [-4.002, 0.0, 2.001], [0.0, 0.0, 2.001], [-12.007, 0.0, 2.001], [-8.005, 0.0, 2.001], [-4.002, 4.245, 4.002], [0.0, 4.245, 4.002], [-12.007, 4.245, 4.002], [-8.005, 4.245, 4.002], [-2.001, 2.83, 4.002], [-14.008, 2.83, 4.002], [-10.006, 2.83, 4.002], [-6.004, 2.83, 4.002], [-2.001, 1.415, 6.004], [-14.008, 1.415, 6.004], [-10.006, 1.415, 6.004], [-6.004, 1.415, 6.004], [0.0, 0.0, 6.004], [-12.007, 0.0, 6.004], [-8.005, 0.0, 6.004], [-4.002, 0.0, 6.004], [-4.028, 4.238, 7.98], [-16.007, 4.247, 7.973], [-12.005, 4.252, 8.001], [-8.027, 4.252, 8.012], [-2.007, 2.861, 7.95], [-13.995, 2.843, 7.973], [-6.04, 2.831, 7.998], [-10.021, 2.819, 8.025], [-4.047, 5.703, 9.922], [-15.976, 5.703, 9.931], [-2.017, 1.377, 9.904], [-14.003, 1.44, 9.944], [-12.033, 5.648, 10.024], [-8.05, 5.655, 10.031], [-6.04, 1.422, 10.006], [-10.04, 1.416, 10.049], [-1.999, 3.135, 11.438], [-3.98, 4.314, 11.945], [-14.057, 2.88, 11.914], [-0.019, 4.281, 11.903], [-12.086, 4.334, 12.064], [-8.051, 4.235, 12.027], [-6.023, 2.86, 11.972], [-10.154, 2.891, 12.007], [-14.226, 1.414, 13.855], [-3.251, 0.347, 14.194], [-5.69, 1.788, 14.194], [-8.063, 0.178, 14.347], [-10.312, 1.876, 14.392], [-10.611, 4.745, 15.033], [-3.27, 3.111, 14.789], [-0.779, 4.592, 14.615], [-0.784, 1.73, 15.024], [-5.669, 4.685, 15.248], [-7.896, 2.906, 15.392], [-12.681, 2.907, 15.506], [-11.344, 0.904, 17.131], [-3.43, 4.82, 17.133], [-6.07, 0.419, 17.771], [-13.972, 4.919, 17.013], [-8.675, 4.695, 17.398], [-0.646, 0.567, 17.591], [-6.049, 3.235, 17.702], [-0.667, 3.39, 17.301], [-11.465, 3.734, 17.925], [-3.298, 1.988, 17.709], [-8.523, 1.831, 17.96], [-14.029, 2.164, 17.996], [-12.948, 3.039, 20.538], [-2.07, 3.364, 19.944], [-7.537, 3.319, 20.234], [-10.35, 4.554, 20.515], [-15.41, 4.543, 19.56], [-4.732, 4.609, 19.84], [-10.512, 1.758, 19.9], [-15.776, 1.768, 20.444], [-4.99, 1.808, 20.356], [-12.844, 0.132, 19.626], [-2.247, 0.489, 20.02], [-7.539, 0.422, 20.284], [-11.467, 3.635, 23.092], [-0.835, 3.279, 22.756], [-5.901, 3.3, 22.758], [-11.568, 0.836, 22.405], [-0.768, 0.48, 22.93], [-5.938, 0.479, 22.843], [-14.25, 2.115, 23.253], [-3.368, 1.822, 23.292], [-8.527, 1.874, 22.697], [-14.053, 4.867, 22.439], [-3.223, 4.674, 22.408], [-8.55, 4.697, 22.657], [-12.882, 3.245, 25.522], [-2.166, 3.162, 25.473], [-7.586, 3.283, 25.139], [-10.229, 4.718, 25.742], [-15.549, 4.539, 25.076], [-4.891, 4.693, 25.186], [-10.328, 1.81, 25.064], [-15.676, 1.686, 25.984], [-5.166, 1.862, 25.667], [-12.805, 0.294, 24.898], [-2.204, 0.326, 25.447], [-7.62, 0.427, 25.233]]}}, {"contact_face": "(110)", "contact_strains_percent": [6.5, 3.5], "area_angstrom2": 45.3, "formula": "Ag25Be24Sb7Te27", "electron_barrier_eV": 2.07, "hole_barrier_eV": 0.34, "interface_energy_J_per_m2": 0.64, "rough_electron_barriers_at_the_semiconductors_upper_and_lower_faces_from_the_field_in_its_middle_eV": [1.99, 2.14], "k_mesh": [6, 4, 1], "largest_force_eV_per_angstrom": 0.081, "relaxation_settled": true, "thickest_mixed_layer_angstrom": 1.6, "contact_atoms": 32, "contact_atoms_over_3.6_angstrom_from_the_semiconductors": 19, "structure_from_the_learned_potential": {"lattice_angstrom": [[0.0, 5.66, 0.0], [-8.005, 0.0, 0.0], [2.085, 2.521, 40.56]], "species": ["Ag", "Ag", "Ag", "Ag", "Te", "Sb", "Ag", "Te", "Be", "Te", "Te", "Be", "Te", "Be", "Be", "Be", "Te", "Te", "Te", "Te", "Be", "Be", "Te", "Te", "Be", "Be", "Te", "Te", "Be", "Be", "Te", "Te", "Be", "Be", "Te", "Te", "Be", "Be", "Te", "Te", "Be", "Be", "Te", "Te", "Be", "Be", "Te", "Te", "Be", "Be", "Be", "Be", "Te", "Te", "Te", "Be", "Te", "Ag", "Ag", "Ag", "Ag", "Ag", "Ag", "Sb", "Sb", "Ag", "Ag", "Ag", "Ag", "Ag", "Ag", "Sb", "Sb", "Ag", "Ag", "Ag", "Ag", "Ag", "Ag", "Sb", "Sb", "Ag", "Ag"], "cartesian_positions_angstrom": [[-4.862, 5.701, -16.002], [-0.775, 2.55, -15.452], [-3.629, 3.116, -15.001], [-8.137, 5.365, -14.699], [-6.26, 1.866, -14.216], [-2.906, 0.319, -14.074], [-2.006, 2.478, -12.555], [0.002, 4.352, -12.08], [-6.068, 3.01, -12.03], [-4.033, 4.334, -11.924], [-5.998, 1.479, -10.06], [-0.012, 5.683, -10.03], [-1.992, 1.388, -9.975], [-3.983, 5.726, -9.925], [-1.988, 2.836, -8.026], [-6.014, 2.833, -8.014], [-7.99, 4.257, -8.011], [-4.012, 4.238, -7.985], [-6.004, 1.415, -6.004], [-2.001, 1.415, -6.004], [-4.002, 0.0, -6.004], [0.0, 0.0, -6.004], [-4.002, 4.245, -4.002], [0.0, 4.245, -4.002], [-2.001, 2.83, -4.002], [-6.004, 2.83, -4.002], [-2.001, 1.415, -2.001], [-6.004, 1.415, -2.001], [0.0, 0.0, -2.001], [-4.002, 0.0, -2.001], [0.0, 4.245, 0.0], [-4.002, 4.245, 0.0], [-6.004, 2.83, 0.0], [-2.001, 2.83, 0.0], [-6.004, 1.415, 2.001], [-2.001, 1.415, 2.001], [-4.002, 0.0, 2.001], [0.0, 0.0, 2.001], [-4.002, 4.245, 4.002], [0.0, 4.245, 4.002], [-2.001, 2.83, 4.002], [-6.004, 2.83, 4.002], [-2.001, 1.415, 6.004], [-6.004, 1.415, 6.004], [0.0, 0.0, 6.004], [-4.002, 0.0, 6.004], [-4.006, 4.241, 7.982], [-0.003, 4.24, 8.004], [-2.005, 2.854, 7.991], [-6.009, 2.813, 8.043], [-4.03, 5.696, 9.924], [-7.999, 5.703, 9.942], [-2.002, 1.464, 10.026], [-6.014, 1.397, 10.043], [-3.961, 4.332, 11.947], [-1.977, 2.964, 12.03], [-0.035, 4.454, 12.104], [-6.008, 2.471, 12.649], [-2.098, 0.569, 13.176], [-4.917, 5.799, 14.062], [-0.68, 2.697, 14.267], [-3.462, 2.491, 14.634], [-7.775, 5.562, 14.873], [-6.201, 2.196, 15.578], [-2.468, 4.79, 15.867], [-1.425, 1.667, 16.779], [-5.374, 5.332, 16.801], [-4.164, 2.557, 17.632], [-0.19, 4.454, 17.576], [-6.984, 1.538, 18.413], [-3.027, 5.496, 18.592], [-1.829, 2.564, 19.43], [-5.864, 4.421, 19.403], [-4.704, 1.456, 20.305], [-0.571, 5.477, 20.259], [-7.456, 2.483, 21.124], [-3.455, 4.367, 21.292], [-2.308, 1.349, 21.975], [-6.295, 5.475, 22.124], [-5.172, 2.47, 23.001], [-0.899, 4.501, 23.01], [-8.003, 1.66, 23.816], [-3.98, 5.678, 23.869]]}, "structure_relaxed_in_r2scan": {"lattice_angstrom": [[0.0, 5.66, 0.0], [-8.005, 0.0, 0.0], [2.064, 2.494, 40.63]], "species": ["Ag", "Ag", "Ag", "Ag", "Te", "Sb", "Ag", "Te", "Be", "Te", "Te", "Be", "Te", "Be", "Be", "Be", "Te", "Te", "Te", "Te", "Be", "Be", "Te", "Te", "Be", "Be", "Te", "Te", "Be", "Be", "Te", "Te", "Be", "Be", "Te", "Te", "Be", "Be", "Te", "Te", "Be", "Be", "Te", "Te", "Be", "Be", "Te", "Te", "Be", "Be", "Be", "Be", "Te", "Te", "Te", "Be", "Te", "Ag", "Ag", "Ag", "Ag", "Ag", "Ag", "Sb", "Sb", "Ag", "Ag", "Ag", "Ag", "Ag", "Ag", "Sb", "Sb", "Ag", "Ag", "Ag", "Ag", "Ag", "Ag", "Sb", "Sb", "Ag", "Ag"], "cartesian_positions_angstrom": [[-4.878, 5.688, -15.952], [-0.808, 2.499, -15.436], [-3.642, 3.056, -15.036], [-8.138, 5.322, -14.698], [-6.25, 1.884, -14.201], [-2.874, 0.284, -14.053], [-2.012, 2.459, -12.579], [0.012, 4.341, -12.062], [-6.051, 3.007, -12.014], [-4.015, 4.333, -11.898], [-6.005, 1.481, -10.052], [-0.014, 5.681, -10.017], [-1.999, 1.39, -9.973], [-3.994, 5.725, -9.906], [-1.988, 2.837, -8.017], [-6.013, 2.836, -8.005], [-7.992, 4.258, -8.014], [-4.011, 4.237, -7.982], [-6.004, 1.415, -6.004], [-2.001, 1.415, -6.004], [-4.002, 0.0, -6.004], [0.0, 0.0, -6.004], [-4.002, 4.245, -4.002], [0.0, 4.245, -4.002], [-2.001, 2.83, -4.002], [-6.004, 2.83, -4.002], [-2.001, 1.415, -2.001], [-6.004, 1.415, -2.001], [0.0, 0.0, -2.001], [-4.002, 0.0, -2.001], [0.0, 4.245, 0.0], [-4.002, 4.245, 0.0], [-6.004, 2.83, 0.0], [-2.001, 2.83, 0.0], [-6.004, 1.415, 2.001], [-2.001, 1.415, 2.001], [-4.002, 0.0, 2.001], [0.0, 0.0, 2.001], [-4.002, 4.245, 4.002], [0.0, 4.245, 4.002], [-2.001, 2.83, 4.002], [-6.004, 2.83, 4.002], [-2.001, 1.415, 6.004], [-6.004, 1.415, 6.004], [0.0, 0.0, 6.004], [-4.002, 0.0, 6.004], [-4.004, 4.24, 7.98], [-0.0, 4.242, 8.004], [-2.0, 2.856, 7.976], [-6.007, 2.814, 8.034], [-4.012, 5.707, 9.904], [-7.998, 5.713, 9.93], [-1.997, 1.468, 10.006], [-6.007, 1.402, 10.039], [-3.931, 4.342, 11.922], [-1.978, 2.924, 12.034], [-0.047, 4.44, 12.094], [-5.976, 2.511, 12.648], [-2.084, 0.554, 13.199], [-4.929, 5.829, 13.994], [-0.613, 2.656, 14.256], [-3.422, 2.539, 14.53], [-7.785, 5.558, 14.87], [-6.132, 2.151, 15.525], [-2.427, 4.76, 15.935], [-1.408, 1.688, 16.779], [-5.368, 5.335, 16.782], [-4.175, 2.603, 17.606], [-0.143, 4.435, 17.554], [-6.978, 1.562, 18.396], [-3.071, 5.526, 18.58], [-1.846, 2.522, 19.468], [-5.866, 4.453, 19.392], [-4.704, 1.451, 20.351], [-0.567, 5.52, 20.258], [-7.475, 2.503, 21.17], [-3.471, 4.346, 21.357], [-2.341, 1.31, 22.047], [-6.315, 5.474, 22.148], [-5.196, 2.414, 23.089], [-0.924, 4.484, 22.998], [-8.019, 1.614, 23.907], [-4.015, 5.657, 23.955]]}}], "notes_on_the_results": {"notes": ["in cell 3 the two interfaces together are rich in the semiconductor's anions, as the search could choose among a face's endings and add atoms; a real contact with fewer to draw on could have another barrier", "in 1 of its 3 cells the two crystals have mixed, so the interface isn't abrupt: the barrier there is that of the mixed layer found, and not of the contact's own crystal and face, and the interface energy includes the heat of that reaction, as far as this thin cell and short search let it go", "the search could add or remove atoms at the chemical potentials given, as if from a reservoir, and the interface energy includes what that gained; had the two crystals been their only source, with pure elements left over, the same cells would give 0.76 J/m², or less if those elements reacted in turn"]}, "run_times": ["structure search with the learned potential PET-MAD, 3 runs (83 to 187 atoms): 448 to 692 s each on 16 vCPUs (AMD EPYC, Intel Xeon).", "r²SCAN relaxation in our DFT code, 3 runs (83 to 187 atoms): 58 to 1,047 s each on 16 vCPUs (AMD EPYC).", "r²SCAN single point in our DFT code (133 atoms): 581 s on 16 vCPUs (AMD EPYC).", "r²SCAN single point in our DFT code (187 atoms): 211 s on 60 vCPUs (AMD EPYC).", "r²SCAN single point in our DFT code (83 atoms): 110 s on 16 vCPUs (AMD EPYC)."]}